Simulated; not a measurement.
{"formula": "InN", "space_group": "P6_3mc", "property": "spontaneous polarisation and its reversal", "method": {"name": "r²SCAN, by the Berry phase along a path from a relaxed non-polar structure, at 0 K", "program": "The DFT code, with our own scripts for that structure, the path, the branch and the barrier", "known_error": "The error of these figures isn't known, since our tests against measurement counted no such run."}, "caution": "The crystal's structure or ground state is in some doubt; see the notes after the results.", "values": {"spontaneous_polarisation_μC_per_cm2": null, "switching_barrier_upper_bound_meV_per_atom": null, "polar_well_depth_upper_bound_meV_per_atom": null, "ideal_switching_field_upper_bound_MV_per_cm": null}, "structure": {"cell": {"a": 3.548, "c": 5.722}, "sites": [["In", "2b", "1/3", "2/3", 0], ["N", "2b", "1/3", "2/3", 0.3794]], "relaxed_in": "r²SCAN", "starting_structure": "a measured one from the Crystallography Open Database"}, "ground_state": {"method": "r²SCAN", "program": "dft", "energy_above_hull_meV_per_atom": 0, "magnetic_order": "none"}, "notes_on_the_results": {"notes": ["This run failed a check, so its figures are only in these notes, as calculated, and aren't given as values. In r²SCAN the crystal's own gap is only 0.07 eV, which is too small for us to rely on a Berry phase.", "The polarisation came out as 105 μC/cm², along +c. The polarisation is the change from the reference, a non-polar structure halfway to the reversed crystal, on the one branch that the Berry phase follows over 6 points of a path from there to the crystal, which are interpolated and not relaxed. It is the charge that this route carries, and one that moves other atoms, or turns whole molecules, can give another size or the opposite sign.", "Relaxed with its symmetry held, the reference has space group P6_3/mmc, and came out 109 meV per atom above the crystal.", "With its own axes and origin, it has a = 3.753 Å and c = 4.854 Å, with In at 2c (1/3, 2/3, 0.25) and N at 2d (1/3, 2/3, 0.75).", "From the reference to the crystal, the crystal's sites move along the polarisation by In +0.69 and N 0.00 Å, measured from the mean of the N atoms.", "Barrier to reversal: 109 meV per atom, since the reference is the top of the path. Another route could be easier.", "Ideal switching field: 25.0 MV/cm, from the path's steepest slope of the energy against the polarisation, with the whole crystal turning over at once. Real crystals switch at far lower fields, by moving the walls between domains, if they don't break down first.", "The path has a gap at every point that was calculated, and the reference's is 0.09 eV.", "The remaining notes are on the crystal's structure and ground state.", "In r²SCAN, a gap as narrow as this crystal's is often half the real one, or less."]}, "run_times": {"this_property": ["r²SCAN relaxation, 2 runs (4 atoms): 4 s (384 k-points, 4 steps) and 19 s (847 k-points, 11 steps) on 4 vCPUs (Intel Xeon).", "r²SCAN single point (4 atoms, 800 k-points): 3 s on 4 vCPUs (Intel Xeon).", "r²SCAN single point with band energies, 2 runs (4 atoms, 448 k-points): 2 s (bands at 18 k-points) and 3 s (bands at 163 k-points) on 4 vCPUs (Intel Xeon).", "r²SCAN single point with Berry-phase polarisation, 6 runs (4 atoms, 2,475 k-points): 15 to 19 s each on 4 vCPUs (Intel Xeon), summing to 1.8 min.", "Together these used 9.1 vCPU-minutes."]}}